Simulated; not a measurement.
{"formula": "Sr2AlSn3", "space_group": "Cm", "property": "orbital make-up of the electronic states", "method": {"name": "r²SCAN, with Löwdin's projections of the states", "program": "our DFT code", "known_error": "In our tests on 61 crystals, our DFT code and VASP agreed within 0.05 eV on a centre and 1 point on a share nine times in ten, but another choice of orbitals often changes a share by 10 to 60% of itself, and typically moves a centre by 0.1 eV, or by 0.3 for an early metal's d and 0.7 for a metal's p."}, "notes": ["Our DFT code projects the states on free atoms' orbitals, made orthogonal by Löwdin's method, and our own script averages over energy, so counts and shares are approximate.", "A shell's centre is the mean energy of the middle 80% of its filled states, over all its element's atoms, and its marks are the means around their 10% and 90% points. Its count includes its share of the bonds, so a formally empty shell has one too.", "Energies are from the Fermi level, and states are counted down to −17 eV. A shell may have gaps between its marks, so its centre is a mean and needn't be a level. Weight in a distant band can pull a mark far out, and the centre too.", "Densities of states are of both spins, and are converged to about 5%, except beside narrow peaks and in dips. Those at the Fermi level are averaged over about 0.1 eV, so beside a steep edge they take in its tail.", "The rest of the states lies in shells that aren't named, such as most elements' outer s, or in no orbital, as between the atoms. Most metals' empty p shells aren't projected on, so their neighbours' counts and shares take in part of that weight.", "The empty d shell of Sr is projected on for the shares, and not for the counts.", "The d shell of Sr is wide enough to take in part of the neighbours' states, so its weight at the Fermi level can be too high.", "These states are calculated without spin–orbit coupling, which would split Sn 5p."], "caution": "The crystal's structure or ground state is in some doubt; see the notes after the results.", "structure": {"cell": {"a": 12.228, "b": 4.647, "c": 7.895, "beta": 127.83}, "sites": [["Sr", "2a", 0, 0, 0], ["Sr", "2a", 0.1261, 0, 0.6387], ["Al", "2a", 0.4036, 0, 0.2351], ["Sn", "2a", 0.3974, 0, 0.5977], ["Sn", "2a", 0.6987, 0, 0.4009], ["Sn", "2a", 0.7437, 0, 0.0532]], "relaxed_in": "r²SCAN", "starting_structure": "a calculated one from the Alexandria database"}, "values": {"filled_shells": {"Al 3p": {"electrons_per_atom": 2.3, "centre_eV": -3.18, "lower_mark_eV": -8.0, "upper_mark_eV": -0.7}, "Sn 5s": {"electrons_per_atom": 1.6, "centre_eV": -7.43, "lower_mark_eV": -9.6, "upper_mark_eV": -2.7}, "Sn 5p": {"electrons_per_atom": 3.1, "centre_eV": -2.68, "lower_mark_eV": -6.1, "upper_mark_eV": -0.7}}, "states_at_the_fermi_level_per_eV_per_atom": 0.43, "mean_states_per_eV_per_atom_in_ranges_from_the_fermi_level": {"−1.5 to 0 eV": 0.42, "−0.3 to 0 eV": 0.46, "0 to 0.3 eV": 0.4, "0 to 1.5 eV": 0.59}, "shares_at_the_fermi_level_percent": {"Sn 5p": 36, "Sr 4d": 33, "Al 3p": 12, "Sn 5s": 8, "the rest": 11}, "states_at_the_fermi_level_per_eV_per_atom_of_its_element": {"Sr 4d": 0.43, "Al 3p": 0.31, "Sn 5s": 0.068, "Sn 5p": 0.31}}, "ground_state": {"method": "r²SCAN", "program": "our DFT code", "energy_above_hull_meV_per_atom": 93, "magnetic_order": "none"}, "notes_on_the_results": {"notes": ["Within 1.5 eV of the Fermi level the density of states, per eV and atom and averaged over about 0.1 eV, is highest (0.72) at +1.10 eV. Within 1.5 eV of the Fermi level it is lowest (0.31) at −0.60 eV.", "The remaining notes are on the crystal's structure and ground state.", "Started from a learned potential's guess instead, DFT relaxes the crystal into another form, with space group Cm and 30.40 Å³ per atom, which is 27 meV per atom lower, and which the energy above the hull doesn't count."]}, "run_times": {"this_property": ["Our DFT code, r²SCAN single point with density of states, 2 runs (6 atoms, 9×9×9 k-mesh, 16×16×16 k-mesh for the density of states): 93 s to 1.7 min each on 16 vCPUs (AMD EPYC).", "Of these, the runs added for the analysis of the shells (methods run: r²SCAN) used 25 vCPU-minutes.", "Of these, the runs added for the analysis of the Fermi level (methods run: r²SCAN) used 27 vCPU-minutes.", "A calculation may also rest on runs that weren't added for it."]}}